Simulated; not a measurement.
{"formula": "Cs3AgTe2O8", "space_group": "P-3m1", "property": "effective masses", "method": {"name": "r²SCAN without spin–orbit coupling or phonons, as the bare bands' conductivity masses, averaged over each edge's carriers at 300 K", "program": "The DFT code and BoltzTraP2 26.3.1", "known_error": "We have no test on bands as narrow as its holes', whose masses depend strongly on the functional, and whose real carriers often hop as small polarons, while in our tests the electrons' masses of 12 semiconductors were 8% off HSE06's."}, "notes": ["A carrier's mass is the harmonic mean over directions.", "The distance to the next band is the least at one k-point, among the states within 0.1 eV of the edge.", "Spin–orbit coupling on its heavy atoms can change the masses markedly.", "Values are capped at 50 mₑ. A heavier mass is only rough, and the interpolation's noise can make it far too light.", "The remaining notes are on the crystal's structure and ground state.", "r²SCAN puts Cu's and Ag's filled d levels too high, so such a compound's gap is typically 0.8 to 1.5 eV too narrow, and can close."], "caution": "Some of these results are doubtful; see the notes after them.", "values": {"electron_mass_mₑ": 0.48, "electron_masses_by_direction_mₑ": {"in the ab plane": 0.46, "along c": 0.54}, "electron_density_of_states_mass_mₑ": 0.47, "effective_density_of_conduction_states_at_300_K_per_cm3": 8.2e+18, "conduction_bottom_at": "Γ", "distance_to_the_next_conduction_band_eV": 1.13, "hole_mass_mₑ": 6.9, "hole_masses_by_direction_mₑ": {"in the ab plane": 4.8, "along c": "over 50"}, "hole_density_of_states_mass_mₑ": 18, "effective_density_of_valence_states_at_300_K_per_cm3": 2e+21, "valence_top_at": "M", "distance_to_the_next_valence_band_eV": 0.0}, "structure": {"cell": {"a": 6.376, "c": 8.307}, "sites": [["Cs", "1a", 0, 0, 0], ["Cs", "2d", "1/3", "2/3", 0.3331], ["Ag", "1b", 0, 0, 0.5], ["Te", "2d", "1/3", "2/3", 0.7685], ["O", "2d", "1/3", "2/3", 0.9867], ["O", "6i", 0.1783, 0.8217, 0.689]], "relaxed_in": "r²SCAN", "starting_structure": "a calculated one from the Alexandria database"}, "ground_state": {"method": "r²SCAN", "program": "dft", "energy_above_hull_meV_per_atom": 53, "magnetic_order": "none"}, "notes_on_the_results": {"notes": ["Holes, whose edge lies at M: 4.79 mₑ in the ab plane and 63 along c, with a harmonic mean of 6.92. Their density-of-states mass, with all bands and valleys, is 18.2 mₑ. At the edge's own wavevector, the next band lies 0.31 eV lower. Among the states within 0.1 eV of the edge, that vertical distance falls to zero.", "With spin–orbit coupling the valence top is at A, so the holes' masses may differ from these."]}, "run_times": {"this_property": ["r²SCAN single point with band energies (14 atoms, 36 k-points, bands at 31 k-points): 8 s on 4 vCPUs (AMD EPYC).", "r²SCAN single point with band energies, 4 runs (14 atoms, 36 k-points): from 7 s (bands at 136 k-points) to 13 s (bands at 320 k-points) on 16 vCPUs (AMD EPYC), summing to 42 s.", "BoltzTraP2, band interpolation and Boltzmann transport (14 atoms, 4 bands, 330 irreducible k-points): 4 s on 4 vCPUs (Intel Xeon).", "Together these used 12 vCPU-minutes."]}}